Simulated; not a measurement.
{"formula": "Cs4Na2BiAs", "space_group": "P-6m2", "property": "refractive index and optical absorption", "method": {"name": "r²SCAN+rVV10 by independent particles, moved to HSE06's gap, without excitons, local fields, phonons or spin–orbit coupling", "program": "dft", "known_error": "In our test on PbTe, whose gap spin–orbit coupling nearly closes, this method falsely made it a solar cell of 28% efficiency."}, "notes": ["If p, d or f levels of Bi form a band edge, spin–orbit coupling mixes them, which can brighten a weak or forbidden transition, though not one that parity forbids.", "The onsets share the error of HSE06's gap. In our tests on 56 compounds of Tl, Pb or Bi, HSE06 without spin–orbit coupling missed the measured gap by 0.5 eV on average, and was usually too wide.", "The remaining notes are on the crystal's structure and ground state.", "The ground state's two gaps alone don't show whether spin–orbit coupling has inverted the bands.", "Without spin–orbit coupling, the gap in r²SCAN+rVV10 of a compound of Pb, Bi or Po can be far wider than the real one, as it is in PbTe and Bi₂Te₃.", "With spin–orbit coupling a gap in r²SCAN+rVV10 is usually too narrow, unless the bands are inverted, so it needn't be nearer the real one than the gap without."], "caution": "Some of these results are doubtful; see the notes after them.", "values": {"refractive_index_at_long_wavelengths": 2.74, "electronic_permittivity": 7.49, "refractive_index_at_589_nm": 3.03, "refractive_index_at_589_nm_by_polarisation": {"across c": 2.93, "along c": 3.27}, "birefringence_at_long_wavelengths": 0.123, "birefringence_at_589_nm": 0.346, "abbe_number": null, "onset_of_direct_absorption_at_1_per_μm_eV": 1.07, "onset_above_band_gap_eV": 0.38, "onset_of_direct_absorption_at_10_per_μm_eV": 1.72, "direct_absorption_at_589_nm_per_μm": 35, "efficiency_of_an_ideal_solar_cell_0.5_μm_thick_by_direct_absorption_percent": 18.2}, "structure": {"cell": {"a": 5.662, "c": 12.277}, "sites": [["Cs", "2g", 0, 0, 0.3445], ["Cs", "2h", "1/3", "2/3", 0.172], ["Na", "1e", "2/3", "1/3", 0], ["Na", "1f", "2/3", "1/3", 0.5], ["Bi", "1a", 0, 0, 0], ["As", "1d", "1/3", "2/3", 0.5]], "relaxed_in": "r²SCAN+rVV10", "starting_structure": "a calculated one from the Open Quantum Materials Database"}, "ground_state": {"method": "r²SCAN+rVV10", "program": "dft", "energy_above_hull_meV_per_atom": 28, "magnetic_order": "none"}, "notes_on_the_results": {"notes": ["Spin–orbit coupling takes much of HSE06's gap, so this spectrum, which lacks it, may be far from the real one.", "Every transition is moved up by 0.16 eV, which makes the least direct gap 0.68 eV, as in HSE06. That is also its band gap.", "The transition across r²SCAN+rVV10's least direct gap, at Γ, is weak: its Kane energy 2|p|²/m is 0.38 eV, as a mean over polarisations (0.57 across c and 0.00 along c). That is summed over the 2 transitions within about 0.03 eV of the lowest. The first transition at that point whose mean Kane energy is 1 eV or more lies 0.38 eV higher.", "Direct absorption that is under 1 per μm, but can still matter in a thick piece, begins at the least direct gap of 0.68 eV.", "The polarisations' onsets lie close together: their spread, from where one reaches 1 per μm to where all do, is 0.08 eV.", "Up to 8 eV, the mean ε₂, smoothed by 0.1 eV, has peaks of 9.6 at 2.1 eV, 8.3 at 3.9 eV and 2.0 at 7.0 eV.", "Light of 589 nm lies above the direct gap, so the index there is the real part of a complex one, which we haven't tested and which can change fast with the wavelength. The mean index doesn't rise from 656 nm to 486, where it is 3.35 and 2.51, so it has no Abbe number.", "Sunlight (AM1.5G) offers 61.0 mA/cm² above the band gap of 0.68 eV, of which a film 500 nm thick on a mirror, with no reflection at its front, absorbs 49.0. With only the radiative loss of a perfect absorber with that gap, a film's efficiency would be 18.2%.", "Spin–orbit coupling, which is left out, narrows the least direct gap by 0.44 eV, and may move the onsets by as much. A solar cell's efficiency could be far from this one.", "Spin–orbit coupling may invert these bands, which would make this spectrum's edge false."]}, "run_times": {"this_property": ["HSE06 single point with band energies (8 atoms, 75 k-points, bands at 5 k-points): 46 s on 16 vCPUs (Intel Xeon).", "r²SCAN+rVV10 single point with independent-particle optics (8 atoms, 147 k-points, 99 bands, k·p interpolation between the k-points): 1.8 min on 4 vCPUs (Intel Xeon).", "r²SCAN+rVV10 single point with independent-particle optics (8 atoms, 147 k-points, 1 k-point for the optics, 16 empty bands): 66 s on 4 vCPUs (Intel Xeon).", "Together these used 24 vCPU-minutes."]}}